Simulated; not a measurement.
{"formula": "Mg8IrCu2", "space_group": "C2/m", "property": "electric field gradients and quadrupole couplings", "method": {"name": "r²SCAN", "program": "dft", "known_error": "These runs use's own PAW data, which differ from the ground state's."}, "notes": ["The gradients are for atoms at rest. Vzz is the tensor's principal value of largest size. A coupling is the size of eQVzz/h, for the isotope's tabulated quadrupole moment Q (Stone, IAEA, INDC(NDS)-0833, 2021). A site's number counts its element's sites in the structure's order.", "Spin–orbit coupling is left out, which can move the gradients at and beside Ir. In our tests it moved some heavy elements' by next to nothing, and Bi's in Bi₂Se₃ by over half."], "caution": "Some of these results are doubtful; see the notes after them.", "values": {"sites": {"Mg1": {"Vzz_1e21_V_per_m2": 2.26, "asymmetry": 0.67, "isotope": "25Mg", "quadrupole_coupling_size_MHz": 10.9, "highest_NQR_line_MHz": 3.04}, "Mg2": {"Vzz_1e21_V_per_m2": -1.34, "asymmetry": 0.02, "isotope": "25Mg", "quadrupole_coupling_size_MHz": 6.44, "highest_NQR_line_MHz": 1.93}, "Mg3": {"Vzz_1e21_V_per_m2": -0.38, "asymmetry": 0.38, "isotope": "25Mg", "quadrupole_coupling_size_MHz": 1.84, "highest_NQR_line_MHz": 0.538}, "Mg4": {"Vzz_1e21_V_per_m2": -1.32, "asymmetry": 0.85, "isotope": "25Mg", "quadrupole_coupling_size_MHz": 6.36, "highest_NQR_line_MHz": 1.73}, "Ir": {"Vzz_1e21_V_per_m2": -5.37, "asymmetry": 0.5, "Vzz_axis": "at 41° to its shortest bond (to Mg)", "isotope": "191Ir", "quadrupole_coupling_size_MHz": 106, "highest_NQR_line_MHz": 55.2}, "Cu": {"Vzz_1e21_V_per_m2": 1.64, "asymmetry": 0.72, "isotope": "63Cu", "quadrupole_coupling_size_MHz": 8.74, "highest_NQR_line_MHz": 4.74}}}, "structure": {"cell": {"a": 14.772, "b": 4.482, "c": 6.517, "beta": 112.38}, "sites": [["Mg", "4i", 0.1063, 0, 0.4391], ["Mg", "4i", 0.1667, 0, 0.9309], ["Mg", "4i", 0.3227, 0, 0.7523], ["Mg", "4i", 0.4742, 0, 0.2201], ["Ir", "2a", 0, 0, 0], ["Cu", "4i", 0.3126, 0, 0.3271]], "relaxed_in": "r²SCAN", "starting_structure": "a calculated one from the Alexandria database"}, "ground_state": {"method": "r²SCAN", "program": "dft", "energy_above_hull_meV_per_atom": 71, "magnetic_order": "none"}, "notes_on_the_results": {"notes": ["At Ir, a coarser mesh of k-points changes the gradient by 13%.", "By Löwdin's projections in the DFT code, Ir's d orbitals hold 8.84 electrons, and dxy + dx²−y² − (dxz + dyz)/2 − dz² is −0.02, with z along the axis of Vzz. These counts move charge from anions to cations, so they compare only between sites with like neighbours, and to about 0.03 electron. A positive imbalance makes Vzz more positive, but uneven p orbitals, which aren't counted, often outweigh it.", "The gradient at Ir is less sure than the known error says.", "At Mg1, Mg2, Mg3, Mg4 and Cu, a coarser mesh of k-points may change the gradient by up to a quarter, or by 0.04 × 10²¹ V/m² where it is small.", "Where the asymmetry is near 1, Vzz's sign and axis say little."]}, "run_times": {"this_property": ["r²SCAN single point with electric field gradients (11 atoms, 960 k-points): 2.5 min on 4 vCPUs (Intel Xeon).", "r²SCAN single point with electric field gradients on a coarser k-mesh as a check (11 atoms, 480 k-points): 66 s on 4 vCPUs (Intel Xeon).", "r²SCAN single point (11 atoms, 480 k-points): 17 s on 16 vCPUs (AMD EPYC).", "Together these used 19 vCPU-minutes."]}}